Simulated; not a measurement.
{"formula": "Tl3Sc3HfS8", "space_group": "R-3m", "property": "band gap", "method": {"name": "HSE06, without phonons or spin–orbit coupling, but for the values that name the coupling", "program": "dft", "known_error": "In our tests on 150 semiconductors to which it gave 1 to 4 eV, HSE06 missed the measured gap by 0.3 eV on average, and was up to about 1 eV too narrow in ionic ones."}, "notes": ["The change that spin–orbit coupling makes to the gap is from HSE06 made self-consistent with it.", "In our tests on 16 gaps under 4 eV, HSE06 with the coupling was 0.2 eV narrower than measured on average, and it can be 1 eV narrower in an ionic crystal.", "Coordinates of k are in the reciprocal axes of the conventional cell."], "values": {"band_gap_eV": 1.52, "gap_type": "indirect", "valence_top_at": "zone-boundary point k = (0, 0, 1.5)", "conduction_bottom_at": "Γ", "least_direct_gap_eV": 1.58, "least_direct_gap_at": "zone-boundary point k = (0, 0, 1.5)", "band_gap_with_spin_orbit_eV": 1.4, "least_direct_gap_with_spin_orbit_eV": 1.49}, "structure": {"cell": {"a": 7.492, "c": 22.659}, "sites": [["Tl", "9d", 0.5, 0, 0.5], ["Sc", "9e", 0.5, 0, 0], ["Hf", "3a", 0, 0, 0], ["S", "6c", 0, 0, 0.271], ["S", "18h", 0.1644, 0.8356, 0.0626]], "relaxed_in": "r²SCAN", "starting_structure": "a calculated one from the Alexandria database"}, "ground_state": {"method": "r²SCAN", "program": "dft", "energy_above_hull_meV_per_atom": 0, "band_gap_eV": 1.17, "band_gap_with_spin_orbit_eV": 1.09, "magnetic_order": "none"}, "run_times": {"this_property": ["HSE06 single point (15 atoms, 50 k-points): 14 s on 16 vCPUs (AMD EPYC).", "HSE06 single point with band energies (15 atoms, 16 k-points, bands at 1 k-point): 20 s on 16 vCPUs (Intel Xeon).", "HSE06+SOC single point with band energies (15 atoms, 16 k-points, bands at 1 k-point): 2.4 min on 32 vCPUs (Intel Xeon).", "Together these used 87 vCPU-minutes."]}}